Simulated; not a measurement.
{"material": "amorphous SiO₂/largely crystalline HfO₂ with an oxide layer of 75% Al and 25% Lu", "family": "dipole layers between amorphous silica and largely crystalline hafnia", "design": {"dopant": "Al", "codopant": "Lu", "share": 25}, "added_cations_1e14_per_cm2": {"Al": 5.44, "Lu": 1.81}, "method": "Learned potentials made this structure. NEP89 quenched the two films, and PET-MAD relaxed them, and then, with every mass set to 25 u, melted the middle of the stack at 5000 K, held it at 3200 K for 4.5 ps, cooled it to 1400 K in 9 ps and then to 100 K, and relaxed it. r²SCAN at 500 eV (PAW, Γ point, dipole correction) then relaxed it for up to 12 steps, towards 0.12 eV/Å. Atoms tagged 0 stayed where the potentials put them, and those tagged 2 moved as one body. The undoped stacks' and crystalline oxides' values were calculated beforehand in the DFT code, with the same PAW files. A threshold shift is the vacuum step of a blank, which is the same stack with a layer of HfO₂, less this stack's.", "check_against_measurements": "This method missed its check: for six elements, differences between mean shifts were 0.32 V off, where 0.25 was allowed and predicting no change gives 0.44. That supports a large change's direction, and not its size. The other quantities are unchecked. Measured with Al alone, in other stacks: +40 mV for each 10¹⁴/cm² (Suarez-Segovia et al., IEEE Electron Device Letters), and +0.12 V for 0.56 nm of its oxide (Zheng et al., IEEE Transactions on Electron Devices, 2022). No measured shift was compared for Lu.", "limits": "There is no silicon channel, gate metal or fixed charge, and the layer was put at the interface by hand. The potentials have no explicit long-range electrostatics. PET-MAD's energies favour large dipoles more than r²SCAN's do, so it probably exaggerates differences between layers. The slab's free faces can set its gap. The melt's height is fixed by an assumed volume for each oxide, which the added thickness mostly repeats.", "note": "This is one small glass. Its step scatters from glass to glass by 0.6 to 1.2 V, depending on the layer, so only the mean of many is a prediction. A state's shares are as the DFT code divides it among the atoms, and another division would give other shares.", "zero_of_the_shifts": "The blank only adds HfO₂ to HfO₂, which should shift nothing, yet its vacuum step lies 0.26 ± 0.05 V from that of the stack with no layer, for an unknown cause. So the zero of these shifts is unsure by about that much, and those from the blank were mostly more negative than the measured ones. This layer's mean shift is negative from the blank and positive from the stack with no layer, so the calculation doesn't show which way it moves a threshold.", "threshold_shift_of_all_cells_V": {"mean": -0.041, "standard_error": 0.077, "cells": 127, "mean_from_the_stack_with_no_layer": 0.223}, "r2SCAN": {"vacuum_step_hafnia_less_silica_eV": -1.069, "slab_gap_eV": 3.901, "highest_filled_state_shares": {"O": 0.94, "Si": 0.0, "Hf": 0.06, "Al": 0.0, "Lu": 0.0}, "lowest_empty_state_shares": {"O": 0.51, "Si": 0.02, "Hf": 0.41, "Al": 0.04, "Lu": 0.02}, "threshold_shift_V": -0.621, "largest_force_left_eV_per_angstrom": 0.06, "dopants": {"Al": {"effective_coordination_number": 4.03, "oxygen_bond_angstrom": 1.774, "share_of_its_oxygens_on_Si": 0.55, "share_of_its_oxygens_on_Hf": 0.5}, "Lu": {"effective_coordination_number": 4.89, "oxygen_bond_angstrom": 2.175, "share_of_its_oxygens_on_Si": 0.0, "share_of_its_oxygens_on_Hf": 0.91}}, "Si_O_Si_bridges": 42, "oxygens_on_one_Si": 12, "O_O_bonds": 0}, "structure_from_the_learned_potentials": {"cell_angstrom": [10.5, 10.5, 28.0], "elements": "O O O O O O O O O Si O O Si Si O Si Si Si O O O O O O O Si O O O O O Si O O O O O O O O O O Si Si Si O Si O O O Si O O O Si Si O O Si Si Si O Si O Si Si O O Si O Si Si O Hf O O O O O O O Hf Hf O O O Hf Hf O Hf O O O Hf Hf O Hf O O O Hf O O O O O O Hf O O O O Hf O O Hf O Hf Hf O O O O Hf O Hf O O O O O Hf O Hf Hf O Hf Hf O Hf O Hf O O Al O Lu O Al O Al O O O Al O O Al Lu Al O O O O", "tags": "10010001001010111010110111011000110111100011001000000010111011111011000022212112122111212112221111111212121121222111112212211211122222122122212211111111111111111111", "positions_angstrom": [[2.503, 4.82, 11.541], [7.977, 2.748, 6.639], [0.426, 9.484, 7.221], [2.103, 8.929, 13.68], [2.584, 2.646, 5.511], [4.185, 0.449, 5.972], [9.515, 9.741, 5.034], [1.377, 5.801, 9.504], [2.039, 4.202, 7.538], [7.746, 1.691, 7.834], [1.442, 10.308, 11.408], [6.371, 1.012, 7.378], [3.308, 1.856, 8.798], [0.568, 9.525, 5.595], [8.135, 10.455, 13.53], [5.082, 4.31, 8.908], [1.43, 5.921, 11.099], [9.56, 9.828, 8.009], [5.612, 9.339, 10.669], [1.297, 8.131, 5.097], [8.29, 6.209, 9.937], [4.004, 0.53, 9.422], [8.597, 4.931, 5.397], [9.89, 8.99, 12.17], [7.688, 2.165, 9.39], [3.47, 3.582, 11.181], [0.085, 3.268, 6.009], [7.401, 7.944, 11.824], [5.708, 6.549, 10.746], [8.351, 9.051, 7.253], [9.152, 0.88, 7.839], [5.559, 10.349, 6.63], [4.875, 4.003, 10.489], [0.112, 5.748, 12.114], [2.138, 6.81, 7.273], [2.672, 2.627, 10.095], [9.962, 9.375, 9.524], [7.6, 2.19, 11.993], [3.81, 3.012, 12.608], [9.245, 4.48, 7.981], [2.243, 1.184, 7.664], [7.773, 6.522, 7.348], [7.285, 6.477, 11.214], [2.624, 7.546, 12.996], [9.147, 3.828, 6.473], [1.614, 5.299, 5.214], [7.323, 1.391, 13.342], [8.038, 7.598, 5.012], [1.598, 0.23, 5.262], [6.657, 4.666, 8.608], [1.607, 3.85, 6.019], [4.051, 5.562, 8.531], [10.165, 6.702, 6.377], [6.602, 9.758, 5.491], [8.623, 2.181, 10.724], [1.216, 6.734, 5.938], [3.108, 0.636, 13.676], [4.247, 7.727, 12.621], [4.614, 9.549, 9.358], [2.69, 1.112, 6.094], [4.86, 7.901, 11.056], [1.926, 7.388, 11.545], [10.348, 9.979, 10.989], [3.751, 8.215, 9.852], [1.797, 10.39, 12.998], [8.066, 5.465, 8.529], [4.453, 2.921, 8.209], [9.559, 0.892, 10.945], [8.619, 6.443, 5.976], [5.19, 9.317, 7.862], [2.451, 5.576, 8.286], [8.099, 9.102, 5.642], [5.534, 3.905, 21.171], [4.064, 7.406, 22.558], [2.768, 2.159, 22.933], [6.847, 3.745, 17.178], [5.21, 9.155, 22.984], [6.849, 5.667, 19.111], [1.823, 2.277, 19.386], [8.063, 3.907, 20.981], [1.437, 3.988, 17.326], [6.65, 5.655, 21.462], [1.4, 2.158, 21.458], [9.353, 2.314, 18.822], [1.881, 7.305, 17.234], [4.431, 0.46, 17.574], [1.401, 9.157, 21.456], [0.362, 5.702, 17.524], [10.462, 2.155, 22.985], [3.573, 0.136, 15.767], [7.42, 7.528, 16.886], [2.769, 9.16, 22.931], [2.767, 5.661, 22.932], [4.064, 0.405, 22.561], [8.218, 3.931, 18.704], [1.764, 0.1, 16.612], [2.729, 4.011, 18.909], [7.054, 0.434, 17.239], [9.845, 4.298, 13.944], [9.266, 4.399, 16.852], [5.607, 9.226, 17.794], [2.814, 7.407, 20.974], [1.575, 8.923, 19.286], [5.209, 5.655, 22.984], [5.808, 1.029, 13.43], [8.018, 5.658, 22.938], [6.78, 2.155, 19.238], [5.693, 2.056, 17.293], [0.284, 3.908, 21.172], [7.231, 9.118, 19.204], [0.285, 7.408, 21.171], [10.462, 9.157, 22.984], [9.315, 7.407, 22.564], [4.354, 3.461, 17.823], [9.958, 10.446, 18.176], [5.411, 5.293, 17.516], [10.292, 6.458, 15.479], [9.626, 0.486, 14.908], [4.063, 3.904, 22.562], [8.064, 0.407, 20.979], [9.767, 7.62, 17.688], [8.02, 2.159, 22.939], [8.065, 7.406, 20.98], [0.78, 9.028, 17.507], [1.542, 5.708, 19.301], [6.651, 2.157, 21.464], [4.049, 5.618, 19.028], [10.184, 2.083, 15.898], [0.554, 0.647, 13.674], [2.814, 0.407, 20.975], [5.536, 0.407, 21.172], [9.316, 0.406, 22.562], [0.285, 0.407, 21.168], [1.399, 5.658, 21.458], [3.162, 7.448, 18.901], [5.21, 2.156, 22.988], [6.652, 9.156, 21.461], [8.225, 0.584, 18.897], [5.538, 7.406, 21.17], [9.314, 3.906, 22.565], [8.019, 9.159, 22.936], [8.165, 7.22, 18.865], [2.811, 3.907, 20.977], [10.461, 5.657, 22.986], [8.369, 8.74, 12.948], [4.913, 9.209, 15.681], [0.664, 1.815, 17.77], [5.38, 5.51, 15.583], [9.009, 7.685, 15.873], [7.694, 5.355, 12.296], [9.192, 3.444, 15.367], [9.491, 3.509, 10.912], [9.408, 5.57, 19.043], [8.008, 7.818, 14.404], [9.237, 4.577, 12.23], [9.896, 9.243, 15.733], [8.062, 2.186, 14.6], [4.37, 1.894, 13.69], [5.96, 7.384, 15.149], [0.458, 5.774, 14.001], [4.912, 7.34, 17.414], [4.394, 8.966, 19.252], [2.124, 6.338, 13.934], [4.498, 1.93, 15.479]]}, "structure_after_r2SCAN": {"cell_angstrom": [10.5, 10.5, 28.0], "elements": "O O O O O O O O O Si O O Si Si O Si Si Si O O O O O O O Si O O O O O Si O O O O O O O O O O Si Si Si O Si O O O Si O O O Si Si O O Si Si Si O Si O Si Si O O Si O Si Si O Hf O O O O O O O Hf Hf O O O Hf Hf O Hf O O O Hf Hf O Hf O O O Hf O O O O O O Hf O O O O Hf O O Hf O Hf Hf O O O O Hf O Hf O O O O O Hf O Hf Hf O Hf Hf O Hf O Hf O O Al O Lu O Al O Al O O O Al O O Al Lu Al O O O O", "tags": "10010001001010111010110111011000110111100011001000000010111011111011000022212112122111212112221111111212121121222111112212211211122222122122212211111111111111111111", "positions_angstrom": [[2.53, 4.878, 11.495], [7.977, 2.748, 6.639], [0.426, 9.484, 7.221], [2.08, 8.945, 13.656], [2.584, 2.646, 5.511], [4.185, 0.449, 5.972], [9.515, 9.741, 5.034], [1.352, 5.804, 9.478], [2.039, 4.202, 7.538], [7.746, 1.691, 7.834], [1.429, 10.322, 11.382], [6.371, 1.012, 7.378], [3.305, 1.861, 8.802], [0.568, 9.525, 5.595], [8.094, 10.466, 13.466], [5.082, 4.308, 8.909], [1.413, 5.94, 11.07], [9.56, 9.828, 8.009], [5.586, 9.337, 10.663], [1.297, 8.131, 5.097], [8.293, 6.21, 9.93], [3.993, 0.529, 9.42], [8.597, 4.931, 5.397], [9.884, 9.0, 12.165], [7.676, 2.171, 9.382], [3.466, 3.604, 11.181], [0.085, 3.268, 6.009], [7.414, 7.964, 11.762], [5.699, 6.548, 10.75], [8.351, 9.051, 7.253], [9.152, 0.88, 7.839], [5.559, 10.349, 6.63], [4.88, 3.998, 10.489], [0.099, 5.742, 12.08], [2.138, 6.81, 7.273], [2.673, 2.637, 10.099], [9.952, 9.366, 9.519], [7.626, 2.232, 11.976], [3.759, 3.065, 12.631], [9.245, 4.48, 7.981], [2.243, 1.184, 7.664], [7.773, 6.522, 7.348], [7.281, 6.486, 11.198], [2.58, 7.559, 12.963], [9.147, 3.828, 6.473], [1.614, 5.299, 5.214], [7.288, 1.405, 13.294], [8.038, 7.598, 5.012], [1.598, 0.23, 5.262], [6.657, 4.666, 8.608], [1.607, 3.85, 6.019], [4.051, 5.562, 8.531], [10.165, 6.702, 6.377], [6.602, 9.758, 5.491], [8.633, 2.194, 10.7], [1.216, 6.734, 5.938], [3.074, 0.655, 13.634], [4.204, 7.722, 12.588], [4.594, 9.546, 9.35], [2.69, 1.112, 6.094], [4.839, 7.896, 11.037], [1.876, 7.419, 11.513], [10.337, 9.983, 10.976], [3.736, 8.204, 9.826], [1.765, 10.407, 12.975], [8.066, 5.465, 8.529], [4.452, 2.92, 8.212], [9.553, 0.898, 10.922], [8.619, 6.443, 5.976], [5.19, 9.317, 7.862], [2.451, 5.576, 8.286], [8.099, 9.102, 5.642], [5.498, 3.849, 21.102], [4.029, 7.35, 22.49], [2.733, 2.103, 22.865], [6.809, 3.676, 17.129], [5.175, 9.099, 22.915], [6.799, 5.62, 19.028], [1.778, 2.233, 19.312], [8.028, 3.851, 20.912], [1.387, 3.96, 17.254], [6.615, 5.599, 21.393], [1.364, 2.102, 21.39], [9.302, 2.267, 18.727], [1.83, 7.26, 17.159], [4.411, 0.382, 17.508], [1.366, 9.101, 21.388], [0.313, 5.667, 17.476], [10.426, 2.099, 22.916], [3.546, 0.098, 15.712], [7.357, 7.522, 16.832], [2.734, 9.104, 22.862], [2.732, 5.605, 22.864], [4.028, 0.349, 22.492], [8.178, 3.885, 18.648], [1.733, 0.061, 16.558], [2.683, 3.96, 18.835], [7.039, 0.378, 17.161], [9.823, 4.29, 13.903], [9.202, 4.398, 16.796], [5.581, 9.144, 17.707], [2.778, 7.351, 20.905], [1.544, 8.864, 19.217], [5.173, 5.599, 22.915], [5.768, 1.056, 13.308], [7.983, 5.602, 22.869], [6.738, 2.091, 19.181], [5.664, 1.99, 17.253], [0.248, 3.852, 21.103], [7.184, 9.066, 19.145], [0.249, 7.352, 21.102], [10.427, 9.101, 22.915], [9.279, 7.351, 22.495], [4.305, 3.399, 17.752], [9.93, 10.392, 18.15], [5.367, 5.222, 17.444], [10.226, 6.462, 15.418], [9.56, 0.486, 14.866], [4.027, 3.848, 22.493], [8.029, 0.351, 20.911], [9.711, 7.595, 17.634], [7.985, 2.103, 22.87], [8.03, 7.35, 20.911], [0.744, 8.988, 17.447], [1.498, 5.663, 19.234], [6.616, 2.101, 21.395], [4.006, 5.567, 18.953], [10.138, 2.085, 15.837], [0.514, 0.647, 13.652], [2.778, 0.351, 20.906], [5.5, 0.351, 21.103], [9.281, 0.35, 22.494], [0.25, 0.351, 21.099], [1.364, 5.602, 21.389], [3.118, 7.388, 18.824], [5.175, 2.1, 22.92], [6.616, 9.1, 21.392], [8.186, 0.525, 18.831], [5.502, 7.35, 21.102], [9.278, 3.85, 22.497], [7.984, 9.103, 22.868], [8.121, 7.171, 18.808], [2.776, 3.851, 20.908], [10.426, 5.601, 22.918], [8.349, 8.748, 12.918], [4.868, 9.171, 15.586], [0.622, 1.756, 17.698], [5.412, 5.413, 15.505], [8.946, 7.686, 15.829], [7.686, 5.361, 12.275], [9.142, 3.44, 15.32], [9.501, 3.523, 10.865], [9.364, 5.529, 18.999], [7.951, 7.819, 14.355], [9.224, 4.569, 12.195], [9.831, 9.244, 15.682], [8.0, 2.182, 14.575], [4.34, 1.901, 13.659], [5.89, 7.322, 15.078], [0.418, 5.78, 13.964], [4.837, 7.269, 17.278], [4.385, 8.876, 19.171], [2.08, 6.35, 13.897], [4.504, 1.882, 15.435]]}, "run_times": ["melt and quench of 2 cells with the learned potential PET-MAD, 64 runs (164 atoms): 2,126 to 6,002 s each on 4 vCPUs (AMD EPYC, Intel Xeon).", "r²SCAN relaxation, 128 runs (164 atoms): 113 to 1,000 s each on 16 vCPUs (AMD EPYC, Intel Xeon).", "HSE06 single point, 4 runs (164 atoms): 379 to 558 s each on 16 vCPUs (AMD EPYC)."]}